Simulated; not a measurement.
{"formula": "C16H20INO2", "space_group": "P-1", "property": "Bader charges", "method": {"name": "r²SCAN+rVV10, with Bader's analysis of the density", "program": "our DFT code", "known_error": "In our tests on over 100 crystals, our DFT code's and VASP's mean charges of an element differed by 0.01 e in the median, and by about 0.3 e at most, in perchlorates, where our DFT code's match a calculation with all the electrons."}, "notes": ["Sites are numbered by element in the order of the structure's list, and are given only where an element's atoms differ by 0.05 e or more.", "A Bader charge is not an oxidation state: in a salt it's usually smaller, and in an alloy it also counts how the atoms share the space.", "Our own script averages the atoms' charges, and gives any maximum of the density on a bond between two like atoms of a non-metal or metalloid to those atoms.", "The values leave out spin–orbit coupling."], "caution": "The crystal's structure or ground state is in some doubt; see the notes after the results.", "values": {"mean_charges_e": {"C": 0.12, "H": 0.12, "O": -1.18, "N": -1.32, "I": -0.71}, "charges_of_unlike_sites_e": {"C1": -0.02, "C2": 0.44, "C3": 0.53, "C4": -0.04, "C5": -0.02, "C6": -0.05, "C7": -0.03, "C8": 0.02, "C9": -0.02, "C10": -0.01, "C11": 0.45, "C12": 0.01, "C13": 0.27, "C14": -0.01, "C15": 0.44, "C16": 0.01, "H1": 0.03, "H2": 0.02, "H3": 0.57, "H4": 0.03, "H5": 0.57, "H6": 0.08, "H7": 0.08, "H8": 0.11, "H9": 0.02, "H10": 0.07, "H11": 0.07, "H12": 0.07, "H13": 0.05, "H14": 0.08, "H15": 0.1, "H16": 0.1, "H17": 0.08, "H18": 0.14, "H19": 0.1, "H20": 0.07}, "mean_basin_volumes_Å3": {"C": 10.1, "H": 5.9, "O": 17.1, "N": 10.8, "I": 53.8}}, "structure": {"cell": {"a": 6.835, "b": 10.121, "c": 11.391, "alpha": 101.73, "beta": 95.88, "gamma": 93.2}, "sites": [["C", "2i", 0.0858, 0.3326, 0.4487], ["C", "2i", 0.1413, 0.3236, 0.5779], ["C", "2i", 0.1607, 0.1519, 0.693], ["C", "2i", 0.1977, 0.2474, 0.8019], ["C", "2i", 0.1527, 0.0132, 0.6936], ["C", "2i", 0.2272, 0.2024, 0.9091], ["C", "2i", 0.1829, 0.9702, 0.8006], ["C", "2i", 0.2228, 0.0641, 0.9113], ["C", "2i", 0.2577, 0.0259, 0.0261], ["C", "2i", 0.2625, 0.8982, 0.0453], ["C", "2i", 0.294, 0.869, 0.1637], ["C", "2i", 0.3097, 0.9684, 0.2706], ["C", "2i", 0.2906, 0.6272, 0.0682], ["C", "2i", 0.3304, 0.935, 0.382], ["C", "2i", 0.329, 0.7039, 0.2849], ["C", "2i", 0.342, 0.7998, 0.3901], ["H", "2i", 0.0426, 0.3774, 0.6377], ["H", "2i", 0.0712, 0.6945, 0.5802], ["H", "2i", 0.091, 0.6103, 0.7846], ["H", "2i", 0.1199, 0.4363, 0.4392], ["H", "2i", 0.1348, 0.3772, 0.215], ["H", "2i", 0.2027, 0.355, 0.8037], ["H", "2i", 0.1181, 0.9415, 0.6082], ["H", "2i", 0.1428, 0.6169, 0.0194], ["H", "2i", 0.1726, 0.2674, 0.3893], ["H", "2i", 0.2543, 0.2755, 0.9943], ["H", "2i", 0.1775, 0.8625, 0.7983], ["H", "2i", 0.2852, 0.1113, 0.1025], ["H", "2i", 0.2921, 0.3667, 0.6107], ["H", "2i", 0.2399, 0.8134, 0.9688], ["H", "2i", 0.3039, 0.0733, 0.2643], ["H", "2i", 0.334, 0.014, 0.4623], ["H", "2i", 0.3213, 0.5344, 0.0981], ["H", "2i", 0.3394, 0.5971, 0.2833], ["H", "2i", 0.361, 0.7685, 0.4759], ["H", "2i", 0.3974, 0.6494, 0.0086], ["O", "2i", 0.0222, 0.4124, 0.1761], ["O", "2i", 0.1276, 0.1826, 0.5833], ["N", "2i", 0.3051, 0.7373, 0.1755], ["I", "2i", 0.4665, 0.6511, 0.7371]], "relaxed_in": "r²SCAN+rVV10", "starting_structure": "a measured one from the Crystallography Open Database"}, "ground_state": {"method": "r²SCAN+rVV10", "program": "our DFT code", "energy_above_hull_meV_per_atom": 164, "magnetic_order": "none"}, "notes_on_the_results": {"notes": ["The remaining notes are on the crystal's structure and ground state.", "In our tests on crystals of molecules, so narrow a gap in r²SCAN+rVV10 was typically 25 to 40% narrower than HSE06's, which may itself be too narrow."]}, "run_times": {"this_property": ["Our DFT code, r²SCAN+rVV10 single point with Bader charges (80 atoms, 60 k-points): 74 s on 16 vCPUs (Intel Xeon)."]}}